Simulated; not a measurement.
{"formula": "Sc4CuAl", "space_group": "Cm", "property": "a calculation that gave no result", "of": {"calculation": "magnetocrystalline anisotropy", "settings": {"functional": "r2SCAN", "self-consistent": false}}, "method": {"name": "magnetocrystalline anisotropy, for the crystal as relaxed in r²SCAN", "program": "dft"}, "notes": ["The remaining notes are on the crystal's structure and ground state.", "r²SCAN can give a metal moments that are too large, or that the real one lacks, and can choose the wrong order."], "caution": "The crystal's structure or ground state is in some doubt; see the notes after the results.", "structure": {"cell": {"a": 11.227, "b": 3.374, "c": 7.976, "beta": 123.27}, "sites": [["Sc", "2a", 0, 0, 0], ["Sc", "2a", 0.1857, 0, 0.7158], ["Sc", "2a", 0.4109, 0, 0.2682], ["Sc", "2a", 0.7261, 0, 0.3936], ["Cu", "2a", 0.7018, 0, 0.0043], ["Al", "2a", 0.4541, 0, 0.673]], "relaxed_in": "r²SCAN", "starting_structure": "a calculated one from the Alexandria database"}, "ground_state": {"method": "r²SCAN", "program": "dft", "energy_above_hull_meV_per_atom": 76, "magnetic_order": "ferromagnetic", "kind_of_order_is_decided_in_this_method": false}, "notes_on_the_results": {"notes": ["The anisotropy is not settled, since the spins' response to spin–orbit coupling could not be solved.", "The remaining notes are on the crystal's structure and ground state.", "The magnetic order is undecided, since the lowest states are too close to rank with confidence."]}, "run_times": {"this_calculation": ["r²SCAN single point with force-theorem magnetic anisotropy, stopped by an error (6 atoms, 300 k-points, spin-polarised): 69 s on 16 vCPUs (Intel Xeon)."]}}